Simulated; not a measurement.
{"formula": "C14H10Cl3NO4", "space_group": "C2", "property": "Bader charges", "method": {"name": "r²SCAN+rVV10, with Bader's analysis of the density", "program": "our DFT code", "known_error": "In our tests on over 100 crystals, our DFT code's and VASP's mean charges of an element differed by 0.01 e in the median, and by about 0.3 e at most, in perchlorates, where our DFT code's match a calculation with all the electrons."}, "notes": ["Sites are numbered by element in the order of the structure's list, and are given only where an element's atoms differ by 0.05 e or more.", "A Bader charge is not an oxidation state: in a salt it's usually smaller, and in an alloy it also counts how the atoms share the space.", "Our own script averages the atoms' charges, and gives any maximum of the density on a bond between two like atoms of a non-metal or metalloid to those atoms.", "The remaining notes are on the crystal's structure and ground state.", "In a crystal of molecules, the gap in r²SCAN+rVV10 was typically 35 to 45% narrower than by G₀W₀ in our tests."], "values": {"mean_charges_e": {"C": 0.29, "H": 0.28, "O": -1.26, "N": -1.2, "Cl": -0.21}, "charges_of_unlike_sites_e": {"C1": 0.04, "C2": 0.02, "C3": 0.01, "C4": 0.1, "C5": -0.01, "C6": 0.11, "C7": 1.7, "C8": 1.79, "C9": 0.28, "C10": 0.01, "C11": 0.04, "C12": 0.02, "C13": -0.01, "C14": 0.01, "H1": 0.09, "H2": 0.09, "H3": 0.51, "H4": 0.53, "H5": 0.11, "H6": 0.52, "H7": 0.1, "H8": 0.66, "H9": 0.07, "H10": 0.11}, "mean_basin_volumes_Å3": {"C": 9.4, "H": 4.9, "O": 16.2, "N": 12.2, "Cl": 30.6}}, "structure": {"cell": {"a": 12.611, "b": 7.531, "c": 15.915, "beta": 108.94}, "sites": [["C", "4c", 0.0111, 0, 0.2297], ["C", "4c", 0.013, 0.6397, 0.7459], ["C", "4c", 0.0451, 0.745, 0.3261], ["C", "4c", 0.0476, 0.8942, 0.8419], ["C", "4c", 0.0583, 0.9269, 0.3137], ["C", "4c", 0.0589, 0.712, 0.8299], ["C", "4c", 0.0969, 0.6555, 0.413], ["C", "4c", 0.1206, 0.0491, 0.3886], ["C", "4c", 0.183, 0.1925, 0.6696], ["C", "4c", 0.1923, 0.0128, 0.6545], ["C", "4c", 0.2082, 0.4755, 0.1903], ["C", "4c", 0.2179, 0.6554, 0.1746], ["C", "4c", 0.2273, 0.2647, 0.7541], ["C", "4c", 0.2473, 0.9031, 0.7253], ["H", "4c", 0.0197, 0.1404, 0.2184], ["H", "4c", 0.0192, 0.4982, 0.7364], ["H", "4c", 0.056, 0.3635, 0.5962], ["H", "4c", 0.1128, 0.2391, 0.5347], ["H", "4c", 0.157, 0.9595, 0.588], ["H", "4c", 0.1844, 0.412, 0.5935], ["H", "4c", 0.1827, 0.7093, 0.1082], ["H", "4c", 0.2185, 0.678, 0.5277], ["H", "4c", 0.2212, 0.4061, 0.7646], ["H", "4c", 0.244, 0.263, 0.2857], ["O", "4c", 0.069, 0.5065, 0.4292], ["O", "4c", 0.0703, 0.1092, 0.4374], ["O", "4c", 0.1766, 0.7487, 0.4689], ["O", "4c", 0.2213, 0.0855, 0.3931], ["N", "4c", 0.1303, 0.3081, 0.5945], ["Cl", "4c", 0.1052, 0.9907, 0.9445], ["Cl", "4c", 0.1248, 0.5749, 0.9177], ["Cl", "4c", 0.1383, 0.3355, 0.1033]], "relaxed_in": "r²SCAN+rVV10", "starting_structure": "a measured one from the Crystallography Open Database"}, "ground_state": {"method": "r²SCAN+rVV10", "program": "our DFT code", "energy_above_hull_meV_per_atom": 233, "magnetic_order": "none"}, "notes_on_the_results": {"notes": ["The basins leave out 2% of the cell, where the density is under 0.001 electrons per bohr³."]}, "run_times": {"this_property": ["Our DFT code, r²SCAN+rVV10 single point with Bader charges (64 atoms, 60 k-points): 35 s on 16 vCPUs (AMD EPYC)."]}}